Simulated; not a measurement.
{"formula": "AgGaS2", "space_group": "I-42d", "property": "the band gap in LAK, TASK, mTASK or HLE17, semilocal stand-ins for a hybrid", "method": {"name": "a meta-GGA made for gaps, starting from the crystal as relaxed in r²SCAN", "program": "VASP 6.6.1", "settings": {"functional": "HLE17"}, "run_in": "HLE17", "in_general": "Each meta-GGA is self-consistent on the ground state's structure and magnetic order, without spin–orbit coupling. In our tests against measured gaps, mean errors for s–p semiconductors and wide-gap insulators were: TASK +0.1 and −0.5 eV, mTASK +0.4 and +0.5, LAK −0.2 and −2.4, HLE17 −0.3 and −1.7, and r²SCAN −0.6 and −2.5. All were low for oxides with empty d shells, and TASK averaged −0.7 in oxides and fluorides. VASP gives the levels, and our own scripts find the band edges. Any check in GPAW calls Libxc through a wrapper of our own for LAK and HLE17, and makes some of its PAW files afresh.", "caveats": ["HLE17's authors scaled its exchange and correlation empirically, partly to match semiconductors' measured band gaps, and this crystal may have been among those used."]}, "values": {"band_gap_in_HLE17_in_eV": 1.96, "excess_of_the_least_direct_gap_over_the_band_gap_in_HLE17_in_eV": 0}, "structure": {"cell": {"a": 5.758, "c": 10.384}, "sites": [["Ag", "4a", 0, 0, 0], ["Ga", "4b", 0, 0, 0.5], ["S", "8d", 0.2894, 0.25, 0.125]], "relaxed_in": "r²SCAN", "starting_structure": "a measured one from the Crystallography Open Database"}, "notes_on_the_results": {"notes": ["Band gap in HLE17, by VASP, on the structure that r²SCAN gave: 1.96 eV, direct, at Γ.", "Band gap in r²SCAN itself, by our DFT code in the ground state: 1.57 eV, direct, at Γ."]}, "run_times": {"this_calculation": ["VASP, HLE17 ground state and band-edge search (8 atoms, 75 k-points): 1.7 min on 16 vCPUs (AMD EPYC)."]}}